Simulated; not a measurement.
{"material": "amorphous SiO₂/largely crystalline HfO₂ with an oxide layer of U, at 3.6×10¹⁴ cations/cm²", "family": "thinner and thicker dipole layers between amorphous silica and largely crystalline hafnia", "design": {"dopant": "U", "codopant": null, "share": 50, "cations": 4}, "added_cations_1e14_per_cm2": {"U": 3.63}, "method": "Learned potentials made this structure. NEP89 quenched the two films, and PET-MAD relaxed them, and then, with every mass set to 25 u, melted the middle of the stack at 5000 K, held it at 3200 K for 4.5 ps, cooled it to 1400 K in 9 ps and then to 100 K, and relaxed it. r²SCAN at 500 eV (PAW, Γ point, dipole correction) then relaxed it for up to 12 steps, towards 0.12 eV/Å. Atoms tagged 0 stayed where the potentials put them, and those tagged 2 moved as one body. The undoped stacks' and crystalline oxides' values were calculated beforehand in the DFT code, with the same PAW files. A threshold shift is the vacuum step of a blank, which is the same stack with a layer of HfO₂, less this stack's. The blank's layer has as many cations as this one. What HSE06 adds to the blank is taken from a blank with eight. No cell was tested for whether bonds still join the silica to the hafnia.", "check_against_measurements": "At this dose the method failed its check. With La, Al and Y, mean shifts from the blank were 0.165 V off, where predicting no shift gives 0.166, though the three came out in the measured order. From the stack with no layer, which wasn't the check's zero, they were 0.05 V off. The measured values were interpolated or scaled from other doses, and the other elements and quantities are unchecked at this one. No measured shift was compared for U.", "limits": "There is no silicon channel, gate metal or fixed charge, and the layer was put at the interface by hand. The potentials have no explicit long-range electrostatics. PET-MAD's energies favour large dipoles more than r²SCAN's do, so it probably exaggerates differences between layers. The slab's free faces can set its gap. The melt's height is fixed by an assumed volume for each oxide, which the added thickness mostly repeats.", "note": "This is one small glass. Its step scatters from glass to glass by 0.6 to 1.2 V, depending on the layer, so only the mean of many is a prediction. A state's shares are as the DFT code divides it among the atoms, and another division would give other shares.", "zero_of_the_shifts": "The blank only adds HfO₂ to HfO₂, which should shift nothing, yet its vacuum step lies 0.21 ± 0.05 V from that of the stack with no layer, for an unknown cause. So the zero of these shifts is unsure by about that much, and those from the blank were mostly more negative than the measured ones.", "threshold_shift_of_all_cells_V": {"mean": -0.295, "standard_error": 0.068, "cells": 122, "mean_from_the_stack_with_no_layer": -0.094}, "r2SCAN": {"vacuum_step_hafnia_less_silica_eV": -1.526, "slab_gap_eV": 1.792, "highest_filled_state_shares": {"O": 0.9, "Si": 0.0, "Hf": 0.04, "U": 0.05}, "lowest_empty_state_shares": {"O": 0.1, "Si": 0.0, "Hf": 0.0, "U": 0.9}, "threshold_shift_V": -0.112, "largest_force_left_eV_per_angstrom": 0.069, "dopants": {"U": {"effective_coordination_number": 4.21, "oxygen_bond_angstrom": 1.997, "share_of_its_oxygens_on_Si": 0.22, "share_of_its_oxygens_on_Hf": 0.56}}, "Si_O_Si_bridges": 44, "oxygens_on_one_Si": 8, "O_O_bonds": 0}, "HSE06_on_that_structure": {"vacuum_step_hafnia_less_silica_eV": -1.612, "slab_gap_eV": 3.245}, "structure_from_the_learned_potentials": {"cell_angstrom": [10.5, 10.5, 28.0], "elements": "O O Si O Si O Si O O O O Si O Si O O Si O O O O O O Si O O O O Si O O O Si Si Si O O Si O O Si O Si O O Si Si O O Si O Si Si O Si Si O O O O O O O O O O O Si O O Si Si O O Hf Hf O O O Hf Hf O O O O Hf Hf O Hf O Hf Hf O O O O O O O Hf Hf O O O O O O O O O Hf Hf O O O Hf Hf O O Hf O Hf O O O O Hf O Hf Hf O Hf Hf O O O O O Hf O Hf O O O O O O O U U O O U O O O O O U O", "tags": "0000110011101101010100000011000010000101101100111010111101000110010010101112212211121221222121112122111121111221121212222122211122211222121212211111111111111111", "positions_angstrom": [[2.664, 7.051, 7.22], [5.564, 3.476, 7.692], [6.219, 0.589, 6.722], [2.446, 10.055, 8.632], [5.132, 4.015, 11.585], [7.442, 9.745, 9.851], [6.163, 3.412, 6.191], [1.375, 8.033, 5.187], [1.538, 8.382, 14.936], [6.725, 6.529, 9.694], [10.333, 7.349, 12.111], [8.824, 4.387, 7.009], [5.257, 5.652, 11.569], [7.332, 1.828, 11.632], [7.292, 1.156, 7.834], [0.778, 5.623, 10.423], [5.41, 6.345, 5.698], [4.14, 7.067, 9.597], [6.736, 7.254, 5.388], [5.477, 7.275, 15.54], [0.376, 8.959, 7.439], [8.032, 5.595, 7.689], [9.531, 3.603, 8.249], [0.558, 3.048, 8.271], [3.46, 4.846, 8.27], [6.916, 9.828, 5.987], [1.922, 3.926, 12.124], [8.143, 1.71, 10.23], [0.179, 8.973, 5.84], [4.008, 6.889, 5.004], [3.392, 2.081, 8.292], [5.607, 4.732, 5.374], [0.774, 4.107, 11.025], [7.649, 8.38, 6.179], [3.836, 6.4, 8.147], [9.908, 4.815, 5.869], [5.872, 1.86, 5.725], [10.404, 1.549, 15.688], [5.21, 6.528, 7.296], [0.907, 8.396, 9.938], [9.396, 3.036, 13.242], [7.77, 8.082, 7.79], [5.452, 6.929, 10.577], [9.256, 6.988, 9.65], [9.162, 8.438, 5.542], [3.307, 0.58, 7.669], [7.962, 6.808, 8.74], [10.284, 10.443, 15.291], [9.948, 3.633, 11.83], [0.934, 4.253, 5.763], [4.367, 3.656, 12.982], [4.21, 3.451, 8.555], [8.236, 0.498, 9.151], [6.553, 3.234, 11.694], [0.776, 9.599, 8.846], [6.935, 9.509, 11.399], [0.987, 2.714, 5.142], [4.506, 3.492, 10.171], [1.383, 4.032, 7.292], [1.86, 5.415, 5.13], [4.829, 0.07, 7.418], [1.061, 3.076, 9.789], [9.849, 10.496, 9.135], [2.594, 0.757, 6.214], [7.766, 3.491, 6.21], [8.386, 1.822, 12.875], [0.278, 0.039, 5.334], [2.464, 6.873, 5.6], [5.789, 8.332, 11.335], [0.528, 1.597, 7.523], [0.092, 7.108, 10.543], [1.073, 1.298, 5.993], [3.091, 6.155, 15.622], [6.024, 0.353, 15.663], [9.047, 5.343, 18.83], [2.456, 8.685, 22.576], [0.986, 8.688, 21.182], [4.755, 5.085, 17.376], [8.957, 8.696, 20.975], [2.458, 1.683, 22.575], [9.347, 8.684, 18.771], [10.009, 5.651, 17.059], [8.098, 10.133, 18.029], [1.31, 10.436, 22.996], [2.864, 3.097, 15.064], [2.457, 5.181, 22.573], [10.374, 3.434, 21.46], [9.813, 3.454, 19.247], [7.711, 5.187, 22.56], [3.755, 6.934, 22.946], [5.12, 6.936, 21.47], [3.348, 1.71, 18.921], [3.754, 10.434, 22.951], [4.639, 1.77, 17.352], [7.121, 1.958, 18.367], [6.361, 0.512, 11.828], [8.957, 1.686, 20.978], [3.267, 0.283, 15.314], [0.989, 5.184, 21.177], [5.118, 10.435, 21.472], [3.439, 5.017, 18.918], [2.334, 3.346, 18.803], [4.251, 9.129, 13.531], [4.942, 0.002, 19.338], [3.703, 8.689, 20.99], [10.18, 6.922, 19.452], [2.992, 8.382, 16.969], [4.884, 3.352, 19.346], [2.951, 6.337, 13.113], [6.232, 8.687, 21.176], [5.121, 3.434, 21.469], [9.02, 5.624, 15.266], [4.755, 6.893, 19.273], [6.235, 1.684, 21.183], [0.28, 8.512, 17.324], [10.376, 6.936, 21.458], [3.886, 8.757, 18.77], [9.008, 6.939, 22.928], [6.564, 10.433, 22.994], [7.71, 8.687, 22.561], [8.96, 5.188, 20.975], [6.192, 6.673, 17.447], [1.31, 3.436, 22.996], [9.006, 10.438, 22.938], [3.706, 1.682, 20.989], [2.515, 10.394, 18.423], [1.58, 9.923, 16.525], [8.121, 9.154, 12.436], [7.712, 1.684, 22.566], [10.372, 10.438, 21.463], [3.755, 3.431, 22.945], [6.247, 0.161, 17.648], [9.098, 1.626, 18.669], [6.235, 5.187, 21.175], [6.565, 3.439, 22.991], [1.313, 6.933, 22.991], [7.138, 4.829, 18.628], [9.005, 3.437, 22.931], [1.257, 6.766, 16.561], [3.706, 5.182, 20.989], [6.052, 3.535, 17.589], [0.988, 1.687, 21.181], [6.566, 6.937, 22.989], [10.207, 0.026, 19.352], [2.068, 6.211, 18.25], [9.251, 2.053, 16.699], [1.235, 1.423, 16.622], [7.93, 7.291, 18.284], [3.787, 7.866, 14.734], [9.998, 8.9, 13.531], [9.118, 7.575, 14.686], [7.31, 5.461, 16.212], [4.57, 1.667, 15.089], [0.727, 5.518, 14.89], [10.496, 2.44, 14.313], [5.582, 8.733, 17.664], [5.791, 3.066, 15.472], [8.639, 4.236, 13.98], [2.593, 4.679, 13.945], [0.414, 10.062, 12.542]]}, "structure_after_r2SCAN": {"cell_angstrom": [10.5, 10.5, 28.0], "elements": "O O Si O Si O Si O O O O Si O Si O O Si O O O O O O Si O O O O Si O O O Si Si Si O O Si O O Si O Si O O Si Si O O Si O Si Si O Si Si O O O O O O O O O O O Si O O Si Si O O Hf Hf O O O Hf Hf O O O O Hf Hf O Hf O Hf Hf O O O O O O O Hf Hf O O O O O O O O O Hf Hf O O O Hf Hf O O Hf O Hf O O O O Hf O Hf Hf O Hf Hf O O O O O Hf O Hf O O O O O O O U U O O U O O O O O U O", "tags": "0000110011101101010100000011000010000101101100111010111101000110010010101112212211121221222121112122111121111221121212222122211122211222121212211111111111111111", "positions_angstrom": [[2.664, 7.051, 7.22], [5.564, 3.476, 7.692], [6.219, 0.589, 6.722], [2.446, 10.055, 8.632], [5.102, 4.059, 11.55], [7.382, 9.791, 9.796], [6.163, 3.412, 6.191], [1.375, 8.033, 5.187], [1.428, 8.775, 14.632], [6.696, 6.537, 9.679], [10.334, 7.504, 12.098], [8.824, 4.387, 7.009], [5.242, 5.685, 11.553], [7.316, 1.89, 11.592], [7.292, 1.156, 7.834], [0.793, 5.752, 10.331], [5.41, 6.345, 5.698], [4.116, 7.087, 9.59], [6.736, 7.254, 5.388], [5.364, 7.736, 15.2], [0.376, 8.959, 7.439], [8.032, 5.595, 7.689], [9.531, 3.603, 8.249], [0.558, 3.048, 8.271], [3.46, 4.846, 8.27], [6.916, 9.828, 5.987], [1.808, 4.156, 12.12], [8.132, 1.74, 10.204], [0.179, 8.973, 5.84], [4.008, 6.889, 5.004], [3.392, 2.081, 8.292], [5.607, 4.732, 5.374], [0.741, 4.244, 10.922], [7.649, 8.38, 6.179], [3.836, 6.4, 8.147], [9.908, 4.815, 5.869], [5.872, 1.86, 5.725], [10.321, 1.987, 15.472], [5.21, 6.528, 7.296], [0.897, 8.462, 9.927], [9.316, 3.309, 13.052], [7.77, 8.082, 7.79], [5.43, 6.959, 10.556], [9.203, 7.042, 9.69], [9.162, 8.438, 5.542], [3.307, 0.58, 7.669], [7.947, 6.811, 8.737], [10.262, 10.89, 15.029], [9.848, 3.812, 11.607], [0.934, 4.253, 5.763], [4.255, 3.712, 12.91], [4.21, 3.451, 8.555], [8.228, 0.524, 9.125], [6.514, 3.283, 11.681], [0.77, 9.638, 8.826], [6.859, 9.585, 11.327], [0.987, 2.714, 5.142], [4.479, 3.499, 10.165], [1.383, 4.032, 7.292], [1.86, 5.415, 5.13], [4.829, 0.07, 7.418], [1.104, 3.146, 9.774], [9.831, 10.524, 9.114], [2.594, 0.757, 6.214], [7.766, 3.491, 6.21], [8.391, 1.988, 12.816], [0.278, 0.039, 5.334], [2.464, 6.873, 5.6], [5.757, 8.369, 11.31], [0.528, 1.597, 7.523], [0.066, 7.204, 10.528], [1.073, 1.298, 5.993], [2.952, 6.613, 15.356], [5.825, 0.718, 15.329], [8.898, 5.778, 18.506], [2.294, 9.129, 22.234], [0.824, 9.132, 20.84], [4.629, 5.517, 17.03], [8.794, 9.14, 20.633], [2.296, 2.128, 22.233], [9.216, 9.119, 18.432], [9.906, 6.022, 16.742], [7.968, 10.567, 17.683], [1.148, 10.881, 22.655], [2.819, 3.58, 15.025], [2.295, 5.626, 22.231], [10.212, 3.879, 21.118], [9.656, 3.89, 18.916], [7.548, 5.631, 22.218], [3.593, 7.378, 22.604], [4.958, 7.38, 21.128], [3.172, 2.166, 18.582], [3.592, 10.879, 22.609], [4.471, 2.183, 16.996], [6.967, 2.381, 18.05], [6.329, 0.592, 11.782], [8.795, 2.13, 20.636], [3.055, 0.749, 14.971], [0.827, 5.628, 20.835], [4.956, 10.88, 21.131], [3.314, 5.477, 18.575], [2.198, 3.826, 18.464], [4.142, 9.598, 13.205], [4.806, 0.45, 18.994], [3.54, 9.134, 20.648], [10.041, 7.356, 19.106], [2.942, 8.878, 16.597], [4.724, 3.778, 19.002], [2.983, 6.697, 12.867], [6.07, 9.131, 20.835], [4.959, 3.879, 21.128], [8.91, 5.96, 14.965], [4.638, 7.32, 18.939], [6.072, 2.128, 20.841], [0.191, 8.949, 17.021], [10.213, 7.38, 21.117], [3.772, 9.187, 18.446], [8.845, 7.383, 22.586], [6.402, 10.878, 22.653], [7.547, 9.131, 22.22], [8.798, 5.632, 20.633], [6.068, 7.107, 17.102], [1.148, 3.88, 22.655], [8.843, 10.883, 22.596], [3.544, 2.127, 20.647], [2.386, 10.798, 18.155], [1.489, 10.393, 16.27], [8.069, 9.263, 12.344], [7.55, 2.129, 22.224], [10.21, 10.883, 21.121], [3.592, 3.875, 22.604], [6.117, 0.579, 17.322], [8.942, 2.057, 18.356], [6.072, 5.631, 20.834], [6.403, 3.883, 22.649], [1.15, 7.377, 22.649], [6.983, 5.282, 18.294], [8.843, 3.881, 22.589], [1.097, 7.2, 16.267], [3.544, 5.626, 20.648], [5.916, 3.961, 17.283], [0.826, 2.131, 20.839], [6.404, 7.382, 22.648], [10.06, 0.462, 19.015], [1.991, 6.756, 17.942], [9.096, 2.492, 16.384], [1.09, 1.877, 16.49], [7.817, 7.715, 17.924], [3.662, 8.356, 14.416], [9.954, 9.209, 13.357], [9.123, 7.949, 14.616], [7.198, 5.872, 15.875], [4.437, 2.096, 14.771], [0.659, 5.852, 14.598], [10.491, 2.875, 14.112], [5.484, 9.156, 17.371], [5.748, 3.417, 15.2], [8.53, 4.543, 13.695], [2.528, 5.094, 13.802], [0.276, 10.322, 12.242]]}, "run_times": ["melt and quench of 2 cells with the learned potential PET-MAD, 64 runs (160 atoms): 1,976 to 4,891 s each on 4 vCPUs (AMD EPYC, Intel Xeon).", "r²SCAN relaxation, 128 runs (160 atoms): 357 to 4,882 s each on 16 vCPUs (AMD EPYC, Intel Xeon).", "HSE06 single point, 4 runs (160 atoms): 571 to 777 s each on 16 vCPUs (AMD EPYC)."]}